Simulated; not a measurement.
{"formula": "Sr2Mg6In3", "space_group": "P-62m", "property": "electric field gradients and quadrupole couplings", "method": {"name": "r²SCAN", "program": "dft", "known_error": "In our tests on 74 crystals, 83 quadrupole couplings of various elements lay typically 10% from the measured ones, and within 25% four times in five, though small ones can be far off."}, "notes": ["The gradients are for atoms at rest. Vzz is the tensor's principal value of largest size. A coupling is the size of eQVzz/h, for the isotope's tabulated quadrupole moment Q (Stone, IAEA, INDC(NDS)-0833, 2021). A site's number counts its element's sites in the structure's order.", "Spin–orbit coupling is left out, which can move the gradients at and beside In. In our tests it moved some heavy elements' by next to nothing, and Bi's in Bi₂Se₃ by over half."], "caution": "Some of these results are doubtful; see the notes after them.", "structure": {"cell": {"a": 8.715, "c": 4.776}, "sites": [["Sr", "2c", "1/3", "2/3", 0], ["Mg", "3f", 0.2012, 0, 0], ["Mg", "3g", 0.7228, 0, 0.5], ["In", "3g", 0.3864, 0, 0.5]], "relaxed_in": "r²SCAN", "starting_structure": "a calculated one from the Alexandria database"}, "values": {"sites": {"Sr": {"Vzz_1e21_V_per_m2": -0.43, "asymmetry": 0.0, "isotope": "87Sr", "quadrupole_coupling_size_MHz": 3.15, "highest_NQR_line_MHz": 0.525}, "Mg1": {"Vzz_1e21_V_per_m2": 0.68, "asymmetry": 0.71, "isotope": "25Mg", "quadrupole_coupling_size_MHz": 3.29, "highest_NQR_line_MHz": 0.913}, "Mg2": {"Vzz_1e21_V_per_m2": -1.12, "asymmetry": 0.37, "isotope": "25Mg", "quadrupole_coupling_size_MHz": 5.41, "highest_NQR_line_MHz": 1.58}, "In": {"Vzz_1e21_V_per_m2": 4.4, "asymmetry": 0.62, "Vzz_axis": "at right angles to c", "isotope": "115In", "quadrupole_coupling_size_MHz": 82.2, "highest_NQR_line_MHz": 13.3}}}, "ground_state": {"method": "r²SCAN", "program": "dft", "energy_above_hull_meV_per_atom": 60, "magnetic_order": "none"}, "notes_on_the_results": {"notes": ["At In, a coarser mesh of k-points changes the gradient by 19%.", "By Löwdin's projections, In's p orbital along the axis of Vzz holds 1.00 electrons, and the two across it 1.13 each on average. These counts move charge from anions to cations, so they compare only between sites with like neighbours, and to about 0.03 electron. In our tests an imbalance of under 0.2 electron followed the gradient poorly.", "At Sr, Mg1 and Mg2, a coarser mesh of k-points may change the gradient by up to a quarter, or by 0.04 × 10²¹ V/m² where it is small."]}, "run_times": {"this_property": ["r²SCAN single point with electric field gradients (11 atoms, 832 k-points): 20 s on 16 vCPUs (AMD EPYC).", "r²SCAN single point with electric field gradients (11 atoms, 396 k-points): 27 s on 4 vCPUs (AMD EPYC).", "r²SCAN single point (11 atoms, 396 k-points): 33 s on 4 vCPUs (AMD EPYC).", "Together these used 9.3 vCPU-minutes."]}}